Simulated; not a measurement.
{"formula": "C12H36AgBiI12N4", "space_group": "P-1", "property": "effective masses", "method": {"name": "r²SCAN+rVV10 without spin–orbit coupling or phonons, as the bare bands' conductivity masses, averaged over each edge's carriers at 300 K", "program": "The DFT code and BoltzTraP2 26.3.1", "known_error": "Without spin–orbit coupling, masses in compounds of Tl, Pb, Bi, Po or At can be far off, and in our tests on two lead chalcogenides were about four times the measured ones or more."}, "notes": ["A carrier's mass is the harmonic mean over directions.", "The distance to the next band is the least at one k-point, among the states within 0.1 eV of the edge.", "Spin–orbit coupling on its heavy atoms can change the masses markedly.", "Coordinates of k are in the reciprocal axes of the conventional cell.", "The remaining notes are on the crystal's structure and ground state.", "r²SCAN+rVV10 puts Cu's and Ag's filled d levels too high, so such a compound's gap is typically 0.6 to 1.1 eV too narrow, and can close.", "With spin–orbit coupling a gap in r²SCAN+rVV10 is usually too narrow, so it needn't be nearer the real one than the gap without."], "caution": "Some of these results are doubtful; see the notes after them.", "values": {"electron_mass_mₑ": 1.8, "electron_masses_by_direction_mₑ": {"at 2° from a": 0.72, "along b": 4.0, "normal to the ab plane": 14}, "electron_mass_within_layers_mₑ": 1.2, "electron_density_of_states_mass_mₑ": 3.2, "effective_density_of_conduction_states_at_300_K_per_cm3": 1.5e+20, "conduction_bottom_at": "zone-boundary point k = (0, 0, 0.5)", "distance_to_the_next_conduction_band_eV": 0.01, "hole_mass_mₑ": 0.76, "hole_masses_by_direction_mₑ": {"at 13° from [1−10]": 0.43, "at 17° from [110]": 0.63, "normal to the ab plane": 30}, "hole_mass_within_layers_mₑ": 0.51, "hole_density_of_states_mass_mₑ": 1.2, "effective_density_of_valence_states_at_300_K_per_cm3": 3.3e+19, "valence_top_at": "zone-boundary point k = (0, 0, 0.5)", "distance_to_the_next_valence_band_eV": 0.52}, "structure": {"cell": {"a": 8.63, "b": 9.34, "c": 12.122, "alpha": 90.06, "beta": 95.14, "gamma": 90.77}, "sites": [["Ag", "1a", 0, 0, 0], ["Bi", "1e", 0.5, 0.5, 0], ["C", "2i", 0.0341, 0.5883, 0.3389], ["C", "2i", 0.0861, 0.4767, 0.259], ["C", "2i", 0.1762, 0.6601, 0.3985], ["C", "2i", 0.3209, 0.1666, 0.6331], ["C", "2i", 0.4142, 0.9967, 0.7812], ["C", "2i", 0.4533, 0.0716, 0.676], ["N", "2i", 0.0515, 0.5968, 0.8006], ["N", "2i", 0.4536, 0.0954, 0.1763], ["H", "2i", 0.0179, 0.6829, 0.8452], ["H", "2i", 0.0368, 0.4641, 0.6019], ["H", "2i", 0.038, 0.3317, 0.7063], ["H", "2i", 0.1117, 0.5275, 0.8545], ["H", "2i", 0.1269, 0.6344, 0.746], ["H", "2i", 0.1536, 0.5242, 0.1961], ["H", "2i", 0.1549, 0.3938, 0.3026], ["H", "2i", 0.2353, 0.7311, 0.3443], ["H", "2i", 0.2137, 0.1077, 0.6086], ["H", "2i", 0.2583, 0.5846, 0.4383], ["H", "2i", 0.2998, 0.2517, 0.6912], ["H", "2i", 0.3115, 0.9273, 0.7677], ["H", "2i", 0.3473, 0.0431, 0.1744], ["H", "2i", 0.3946, 0.0732, 0.8464], ["H", "2i", 0.4481, 0.186, 0.2244], ["H", "2i", 0.4406, 0.864, 0.3057], ["H", "2i", 0.4699, 0.1314, 0.098], ["H", "2i", 0.4767, -0.0079, 0.6135], ["I", "2i", 0.0502, 0.0234, 0.2235], ["I", "2i", 0.1124, 0.7958, 0.5318], ["I", "2i", 0.2029, 0.3081, 0.9766], ["I", "2i", 0.3006, 0.7687, 0.0286], ["I", "2i", 0.3808, 0.2762, 0.4855], ["I", "2i", 0.4591, 0.5419, 0.7471]], "relaxed_in": "r²SCAN+rVV10", "starting_structure": "a measured one from the Crystallography Open Database"}, "ground_state": {"method": "r²SCAN+rVV10", "program": "dft", "energy_above_hull_meV_per_atom": 63, "magnetic_order": "none"}, "notes_on_the_results": {"notes": ["With spin–orbit coupling the conduction bottom is at Γ, so the electrons' masses may differ from these.", "The remaining notes are on the crystal's structure and ground state.", "The ground state's band edges weren't searched for again with spin–orbit coupling, so its gap with that may be too wide."]}, "run_times": {"this_property": ["r²SCAN+rVV10 single point with band energies, 6 runs (66 atoms, 12 k-points): from 28 s (bands at 31 k-points) to 2.3 min (bands at 237 k-points) on 16 vCPUs (AMD EPYC), summing to 10 min.", "BoltzTraP2, band interpolation and Boltzmann transport (66 atoms, 4 bands, 686 irreducible k-points): 17 s on 4 vCPUs (AMD EPYC).", "Together these used 2.8 vCPU-hours."]}}